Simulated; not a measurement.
{"formula": "Ca(SH)Br", "space_group": "P6_3mc", "property": "one free layer's structure and bands, and the energy to peel it off the crystal", "method": {"name": "r²SCAN+rVV10", "program": "dft", "known_error": "In our tests its exfoliation energies lay within the wide scatter of measurements for three crystals and 35% under the one measurement for a fourth, the gaps of 11 monolayers were on average a fifth narrower than tunnelling spectra give on a substrate (which itself narrows them), and the ionisation energies of three dichalcogenides were within 0.15 eV of the usual values on a substrate, so that with the narrow gaps their affinities came out 0.4 to 0.6 eV too large, while wide-gap BN's ionisation energy was 1.5 eV too small."}, "notes": ["A layer's two faces differ, and the crystal's layers all point one way, so the free layer's energy includes that of the field across it, which the crystal lacks.", "The layer is polar, so its ionisation energies and affinities are for its lower face and then its upper one, by the heights in its structure.", "The layer's values leave out spin–orbit coupling.", "The shortest contact between the crystal's layers is H–Br.", "The layer was relaxed with about 14 Å of vacuum between its images, keeping its symmetry, and wasn't tested for distortions or unstable vibrations. Its cell is converged to about 0.3% by its stress, with any steps made between relaxations in fixed cells.", "The space group and the ground state are the bulk crystal's, as are the sizes of the errors in the later notes, though their warnings about the method hold for the layer too.", "The remaining notes are on the crystal's structure and ground state.", "The gap in r²SCAN+rVV10 is typically 20 to 30% too narrow, by our tests."], "caution": "Some of these results are doubtful; see the notes after them.", "values": {"exfoliation_energy_meV_per_Å2": 15.1, "exfoliation_energy_meV_per_atom": 61, "layer_band_gap_eV": 4.74, "layer_gap_is_direct": false, "layer_least_direct_gap_eV": 4.96, "layer_valence_top_at": "Γ", "layer_conduction_bottom_at": "M", "layer_ionisation_energy_eV": [7.52, 5.65], "layer_electron_affinity_eV": [2.78, 0.91], "layer_step_in_vacuum_level_eV": 1.87, "layer_magnetic_order": "none", "layer_thickness_between_outermost_nuclei_Å": 4.23, "layer_strain_when_freed_percent": -0.4, "layer_spacing_in_the_crystal_Å": 6.07, "shortest_contact_between_layers_Å": 3.1}, "structure": {"free_layer": {"layer_group_in_its_standard_setting": "p3m1", "cell": {"a": 4.288, "b": 4.288, "gamma": 120.0}, "columns": ["element", "x", "y", "height_Å"], "atoms": [["Ca", 0.6667, 0.3333, -0.566], ["H", 0.0, 0.0, 2.117], ["S", 0.0, 0.0, 0.779], ["Br", 0.3333, 0.6667, -2.117]], "relaxed_in": "r²SCAN+rVV10"}, "bulk_crystal": {"cell": {"a": 4.305, "c": 12.145}, "sites": [["Ca", "2b", "1/3", "2/3", 0], ["H", "2a", 0, 0, 0.2123], ["S", "2a", 0, 0, 0.1019], ["Br", "2b", "1/3", "2/3", 0.365]], "relaxed_in": "r²SCAN+rVV10", "starting_structure": "a calculated one, made by putting other elements into a structure from the Materials Project or the Crystallography Open Database and relaxing it with the learned potential PET-OMat"}}, "ground_state": {"method": "r²SCAN+rVV10", "program": "dft", "energy_above_hull_meV_per_atom": 29, "magnetic_order": "none"}, "notes_on_the_results": {"notes": ["Where the edges lie is less sure than the gap, since other valleys may come close.", "The layer's gap in HSE06 isn't given, since that is set up only for a layer with a gap of its own whose two faces' vacuum levels differ by under 0.5 eV."]}, "run_times": {"this_property": ["r²SCAN+rVV10 single point, 6 runs: from 5 s to 18 s (both of those: 8 atoms, 108 k-points) on 4 vCPUs, summing to 54 s.", "r²SCAN+rVV10 relaxation in a fixed cell, 4 runs: from 6 s (4 atoms, 36 k-points, cell with vacuum, 4 steps) to 12 s (4 atoms, 36 k-points, cell with vacuum, 5 steps) on 4 vCPUs, summing to 33 s.", "r²SCAN+rVV10 single point with band energies, 2 runs (4 atoms, 36 k-points, cell with vacuum): 10 s (bands at 50 k-points) and 21 s (bands at 32 k-points) on 4 vCPUs.", "Together these used 7.9 vCPU-minutes."]}}